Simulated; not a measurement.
{"series": "Wet etching of Ge(GeH₃)(OH)₂–GeH₃, with 3 further water molecules", "what_changes": "the etchant", "about": "These values are gathered from the members' own records, and the series may have further members that aren't given here. A pair of members is compared in the methods that have both. The methods disagree on it if two put it in opposite orders, each by more than any stated margin, and it's otherwise too close to tell if one is within that margin. Signs are counted likewise. A percentage is null where the mean size is within the margin. Agreement between methods doesn't show that they're right.", "quantities": [{"quantity": "the free-energy barrier at 25 °C, in kJ/mol, as the largest rise from the separate reactants, their complex or an intermediate", "methods_and_checks": ["Each cluster is a free molecule, whose name gives the bond that breaks after a dash, or as atoms 1 and 2 of its SMILES, and one step's rate isn't a film's etch rate. The functionals' values are def2-TZVPD single points by PySCF 2.15.1, in SMD water unless another continuum is named, on B3LYP-D4's structures, which a learned potential proposed, and with B3LYP-D4's vibrations. Any CCSD(T) is Psi4 1.11's DLPNO, with MP2's correction to the basis limit and ωB97M-V's solvation. The separate reactants are the cluster alone, and the etchant with its waters, each at 1 mol/L but for water, which is pure. Every method's barrier is along the path whose top is the lowest found by ωB97M-V, though it may start from a minimum beside that path, and every method's highest free energy is on that same path, which needn't be the lowest by the other methods. These calculations missed their check against measurements. ωB97M-V's barriers are 13 kJ/mol (17%) off on average for molecules in water, and order 49 of 53 clearly different pairs rightly, but its differences are about as far off as the measured ones are large. Against films' etch rates it's 27 kJ/mol (30%) off for Si, Ge and their compounds, and 44 (54%) too low for metals' oxides. It orders only 24 of 35 clear pairs of films rightly, and wrongly makes nitride faster than silica in dilute HF, and Ge slower than Si in H₂O₂.", {"for": ["OH⁻", "H₃O⁺ (hydrolysis)", "water, helped by HF", "water, helped by F⁻", "water, helped by H₃PO₄", "water, helped by NH₃", "water, helped by ethylenediamine", "OH⁻ with N(CH₃)₄⁺"], "about": "Water's own path also runs in such a bath, so a barrier above water's doesn't mean that this etchant slows the step."}, {"for": ["H₃O⁺ (hydrolysis)"], "about": "H₃O⁺ has to stay beside the bond, and one of its own few waters attacks, so its barrier is probably higher than in a bath. "}, {"for": ["two HF", "HF with H₃O⁺", "F⁻ with NH₄⁺", "HF₂⁻ with NH₄⁺", "HF with HCl", "HF with acetic acid", "HCl", "OH⁻ with N(CH₃)₄⁺", "peracetic acid with HF, as an oxidant", "H₂SO₅, as an oxidant"], "about": "The etchant's parts start together, and the cost of bringing them together from a dilute bath is left out."}, {"for": ["peracetic acid, as an oxidant", "peracetic acid with HF, as an oxidant", "H₂SO₅, as an oxidant"], "about": "In our oxidations by peroxides, ωB97M-V is on average 14 kJ/mol (about 12% of the barrier) above CCSD(T) at 100 highest saddles whose O–O is over 1.7 Å, by up to 49, but on average level with it at 292 shorter ones. So a barrier with a long O–O is probably too high, and its choice between two mechanisms with unlike O–O lengths is unreliable."}, {"for": ["peracetic acid, as an oxidant", "peracetic acid with HF, as an oxidant", "H₂SO₅, as an oxidant", "HOCl, as an oxidant", "ClO⁻, as an oxidant", "Cl₂, as an oxidant", "Br₂, as an oxidant"], "about": "The products' complex is the lowest oxidised form that was found, which may lie further steps beyond the last saddle."}, {"for": ["HOCl, as an oxidant", "ClO⁻, as an oxidant"], "about": "The search sought only the transfer of the oxidant's O, and not of its Cl, which may be much faster."}], "members": [{"member": "water", "note": "Associative.", "ωB97M-V": 135.7, "PBE0-D3(BJ)": 129.7, "r²SCAN-D4": 122.1, "LC-ωPBE-D3(BJ)": 149.9, "ωB97M-V in C-PCM": 140.0}, {"member": "OH⁻", "note": "Associative.", "ωB97M-V": 74.5, "PBE0-D3(BJ)": 72.3, "r²SCAN-D4": 56.6, "LC-ωPBE-D3(BJ)": 87.2, "ωB97M-V in C-PCM": 60.4}, {"member": "H₃O⁺ (hydrolysis)", "note": "Direct.", "ωB97M-V": 174.8, "PBE0-D3(BJ)": 170.7, "r²SCAN-D4": 166.2, "LC-ωPBE-D3(BJ)": 193.1, "ωB97M-V in C-PCM": 186.9}, {"member": "HF", "note": "Associative.", "ωB97M-V": 130.4, "PBE0-D3(BJ)": 127.1, "r²SCAN-D4": 120.7, "LC-ωPBE-D3(BJ)": 145.7, "ωB97M-V in C-PCM": 132.9}, {"member": "F⁻", "note": "Direct.", "ωB97M-V": 117.9, "PBE0-D3(BJ)": 114.9, "r²SCAN-D4": 101.5, "LC-ωPBE-D3(BJ)": 131.3, "ωB97M-V in C-PCM": 99.1}, {"member": "HF₂⁻", "note": "Associative.", "ωB97M-V": 120.8, "PBE0-D3(BJ)": 118.8, "r²SCAN-D4": 108.7, "LC-ωPBE-D3(BJ)": 142.9, "ωB97M-V in C-PCM": 112.6}, {"member": "two HF", "note": "Associative. Its zero leaves out the coming together of HF and HF from a dilute bath, whose free energy is +4 kJ/mol by ωB97M-V at 1 mol/L, from three waters round each. Its record lists a doubt.", "ωB97M-V": 144.4, "PBE0-D3(BJ)": 144.9, "r²SCAN-D4": 135.0, "LC-ωPBE-D3(BJ)": 163.7, "ωB97M-V in C-PCM": 152.2}, {"member": "H₂F₃⁻", "note": "Associative.", "ωB97M-V": 118.8, "PBE0-D3(BJ)": 118.0, "r²SCAN-D4": 108.3, "LC-ωPBE-D3(BJ)": 138.8, "ωB97M-V in C-PCM": 117.7}, {"member": "HF with H₃O⁺", "note": "Associative. Its zero leaves out the coming together of HF and H₃O⁺ from a dilute bath, whose free energy is +21 kJ/mol by ωB97M-V at 1 mol/L, from three waters round each.", "ωB97M-V": 144.9, "PBE0-D3(BJ)": 144.3, "r²SCAN-D4": 138.9, "LC-ωPBE-D3(BJ)": 163.6, "ωB97M-V in C-PCM": 167.2}, {"member": "F⁻ with NH₄⁺", "note": "Associative. Its zero leaves out the coming together of F⁻ and NH₄⁺ from a dilute bath, whose free energy is −6 kJ/mol by ωB97M-V at 1 mol/L, from three waters round each.", "ωB97M-V": 129.2, "PBE0-D3(BJ)": 120.5, "r²SCAN-D4": 114.7, "LC-ωPBE-D3(BJ)": 140.1, "ωB97M-V in C-PCM": 117.9}, {"member": "HF₂⁻ with NH₄⁺", "note": "Direct. Its zero leaves out the coming together of HF₂⁻ and NH₄⁺ from a dilute bath, whose free energy is +11 kJ/mol by ωB97M-V at 1 mol/L, from three waters round each.", "ωB97M-V": 125.0, "PBE0-D3(BJ)": 124.8, "r²SCAN-D4": 115.5, "LC-ωPBE-D3(BJ)": 144.9, "ωB97M-V in C-PCM": 127.8}, {"member": "HF with HCl", "note": "Associative. Its zero leaves out the coming together of Cl⁻, H₃O⁺ and HF from a dilute bath, whose free energy is +45 kJ/mol by ωB97M-V at 1 mol/L, from three waters round each.", "ωB97M-V": 139.4, "PBE0-D3(BJ)": 140.6, "r²SCAN-D4": 134.2, "LC-ωPBE-D3(BJ)": 157.9, "ωB97M-V in C-PCM": 152.6}, {"member": "HF with acetic acid", "note": "Associative. Its zero leaves out the coming together of C₂H₄O₂ and HF from a dilute bath, whose free energy is +5 kJ/mol by ωB97M-V at 1 mol/L, from three waters round each.", "ωB97M-V": 126.9, "PBE0-D3(BJ)": 128.6, "r²SCAN-D4": 123.2, "LC-ωPBE-D3(BJ)": 143.1, "ωB97M-V in C-PCM": 144.8}, {"member": "water, helped by HF", "note": "Direct.", "ωB97M-V": 147.5, "PBE0-D3(BJ)": 139.3, "r²SCAN-D4": 129.9, "LC-ωPBE-D3(BJ)": 160.6, "ωB97M-V in C-PCM": 166.5}, {"member": "water, helped by F⁻", "note": "Direct.", "ωB97M-V": 132.0, "PBE0-D3(BJ)": 128.6, "r²SCAN-D4": 123.5, "LC-ωPBE-D3(BJ)": 150.6, "ωB97M-V in C-PCM": 119.6}, {"member": "H₃PO₄", "note": "Associative.", "ωB97M-V": 143.1, "PBE0-D3(BJ)": 133.8, "r²SCAN-D4": 129.5, "LC-ωPBE-D3(BJ)": 156.0, "ωB97M-V in C-PCM": 143.9}, {"member": "water, helped by H₃PO₄", "note": "Direct.", "ωB97M-V": 142.9, "PBE0-D3(BJ)": 131.7, "r²SCAN-D4": 124.6, "LC-ωPBE-D3(BJ)": 151.1, "ωB97M-V in C-PCM": 152.0}, {"member": "HCl", "note": "Direct. Its zero leaves out the coming together of Cl⁻ and H₃O⁺ from a dilute bath, whose free energy is +22 kJ/mol by ωB97M-V at 1 mol/L, from three waters round each.", "ωB97M-V": 129.3, "PBE0-D3(BJ)": 122.7, "r²SCAN-D4": 123.7, "LC-ωPBE-D3(BJ)": 141.3, "ωB97M-V in C-PCM": 136.9}, {"member": "NH₃", "note": "Direct.", "ωB97M-V": 131.7, "PBE0-D3(BJ)": 122.7, "r²SCAN-D4": 117.5, "LC-ωPBE-D3(BJ)": 135.7, "ωB97M-V in C-PCM": 135.1}, {"member": "water, helped by NH₃", "note": "Associative.", "ωB97M-V": 105.8, "PBE0-D3(BJ)": 96.8, "r²SCAN-D4": 85.0, "LC-ωPBE-D3(BJ)": 109.4, "ωB97M-V in C-PCM": 98.3}, {"member": "water, helped by ethylenediamine", "note": "Associative.", "ωB97M-V": 92.8, "PBE0-D3(BJ)": 83.2, "r²SCAN-D4": 74.1, "LC-ωPBE-D3(BJ)": 95.0, "ωB97M-V in C-PCM": 83.2}, {"member": "OH⁻ with N(CH₃)₄⁺", "note": "Associative. Its zero leaves out the coming together of C₄H₁₂N⁺ and OH⁻ from a dilute bath, whose free energy is +6 kJ/mol by ωB97M-V at 1 mol/L, from three waters round each.", "ωB97M-V": 63.0, "PBE0-D3(BJ)": 61.4, "r²SCAN-D4": 56.2, "LC-ωPBE-D3(BJ)": 71.6, "ωB97M-V in C-PCM": 48.6}, {"member": "NH₂O⁻", "note": "Associative.", "ωB97M-V": 78.0, "PBE0-D3(BJ)": 76.7, "r²SCAN-D4": 66.3, "LC-ωPBE-D3(BJ)": 87.7, "ωB97M-V in C-PCM": 67.4}, {"member": "peracetic acid, as an oxidant", "note": "Oxidation in several steps. Its record lists a doubt.", "ωB97M-V": 102.5, "PBE0-D3(BJ)": 83.9, "r²SCAN-D4": 64.7, "LC-ωPBE-D3(BJ)": 126.4, "ωB97M-V in C-PCM": 110.1}, {"member": "peracetic acid with HF, as an oxidant", "note": "Oxidation in several steps. Its zero leaves out the coming together of C₂H₄O₃ and HF from a dilute bath, whose free energy is +7 kJ/mol by ωB97M-V at 1 mol/L, from three waters round each. Its record lists a doubt.", "ωB97M-V": 95.2, "PBE0-D3(BJ)": 74.0, "r²SCAN-D4": 54.6, "LC-ωPBE-D3(BJ)": 117.5, "ωB97M-V in C-PCM": 93.8}, {"member": "H₂SO₅, as an oxidant", "note": "Oxidation in several steps. Its zero leaves out the coming together of HSO₅⁻ and H₃O⁺ from a dilute bath, whose free energy is +20 kJ/mol by ωB97M-V at 1 mol/L, from three waters round each.", "ωB97M-V": 103.5, "PBE0-D3(BJ)": 88.4, "r²SCAN-D4": 59.5, "LC-ωPBE-D3(BJ)": 125.5, "ωB97M-V in C-PCM": 108.2}, {"member": "HOCl, as an oxidant", "note": "Oxidation in several steps. Its record lists a doubt.", "ωB97M-V": 103.8, "PBE0-D3(BJ)": 82.1, "r²SCAN-D4": 55.3, "LC-ωPBE-D3(BJ)": 131.1, "ωB97M-V in C-PCM": 106.2}, {"member": "ClO⁻, as an oxidant", "note": "Oxidation in several steps.", "ωB97M-V": 85.4, "PBE0-D3(BJ)": 71.4, "r²SCAN-D4": 40.5, "LC-ωPBE-D3(BJ)": 113.5, "ωB97M-V in C-PCM": 71.7}, {"member": "Cl₂, as an oxidant", "note": "Oxidation in one step.", "ωB97M-V": 86.0, "PBE0-D3(BJ)": 59.2, "r²SCAN-D4": 46.1, "LC-ωPBE-D3(BJ)": 100.7, "ωB97M-V in C-PCM": 94.7}, {"member": "Br₂, as an oxidant", "note": "Oxidation in one step.", "ωB97M-V": 84.1, "PBE0-D3(BJ)": 54.3, "r²SCAN-D4": 42.5, "LC-ωPBE-D3(BJ)": 95.2, "ωB97M-V in C-PCM": 82.9}], "agreement": {"margin": 4.0, "all methods": {"on_each_member's_sign": {"agree": 30, "disagree": 0}, "on_each_pair's_order": {"agree": 326, "disagree": 46, "too_close_to_tell": 63}}, "PBE0-D3(BJ) against ωB97M-V": {"on_each_member's_sign": {"agree": 30, "disagree": 0}, "on_each_pair's_order": {"agree": 363, "disagree": 8, "too_close_to_tell": 64}, "mean_difference": -8.13, "mean_absolute_difference_as_percent_of_the_mean_size": 7.1, "mean_absolute_difference_in_changes_between_members_as_percent_of_their_mean_size": 30.6}, "r²SCAN-D4 against ωB97M-V": {"on_each_member's_sign": {"agree": 30, "disagree": 0}, "on_each_pair's_order": {"agree": 355, "disagree": 17, "too_close_to_tell": 63}, "mean_difference": -19.0, "mean_absolute_difference_as_percent_of_the_mean_size": 16.2, "mean_absolute_difference_in_changes_between_members_as_percent_of_their_mean_size": 49.2}, "LC-ωPBE-D3(BJ) against ωB97M-V": {"on_each_member's_sign": {"agree": 30, "disagree": 0}, "on_each_pair's_order": {"agree": 370, "disagree": 8, "too_close_to_tell": 57}, "mean_difference": 15.4, "mean_absolute_difference_as_percent_of_the_mean_size": 13.2, "mean_absolute_difference_in_changes_between_members_as_percent_of_their_mean_size": 25.1}, "ωB97M-V in C-PCM against ωB97M-V": {"on_each_member's_sign": {"agree": 30, "disagree": 0}, "on_each_pair's_order": {"agree": 374, "disagree": 9, "too_close_to_tell": 52}, "mean_difference": 0.73, "mean_absolute_difference_as_percent_of_the_mean_size": 7.7, "mean_absolute_difference_in_changes_between_members_as_percent_of_their_mean_size": 41.8}}}, {"quantity": "the path's highest free energy above the separate reactants at 25 °C, in kJ/mol", "methods_and_checks": ["Each cluster is a free molecule, whose name gives the bond that breaks after a dash, or as atoms 1 and 2 of its SMILES, and one step's rate isn't a film's etch rate. The functionals' values are def2-TZVPD single points by PySCF 2.15.1, in SMD water unless another continuum is named, on B3LYP-D4's structures, which a learned potential proposed, and with B3LYP-D4's vibrations. Any CCSD(T) is Psi4 1.11's DLPNO, with MP2's correction to the basis limit and ωB97M-V's solvation. The separate reactants are the cluster alone, and the etchant with its waters, each at 1 mol/L but for water, which is pure. Every method's barrier is along the path whose top is the lowest found by ωB97M-V, though it may start from a minimum beside that path, and every method's highest free energy is on that same path, which needn't be the lowest by the other methods. These calculations missed their check against measurements. ωB97M-V's barriers are 13 kJ/mol (17%) off on average for molecules in water, and order 49 of 53 clearly different pairs rightly, but its differences are about as far off as the measured ones are large. Against films' etch rates it's 27 kJ/mol (30%) off for Si, Ge and their compounds, and 44 (54%) too low for metals' oxides. It orders only 24 of 35 clear pairs of films rightly, and wrongly makes nitride faster than silica in dilute HF, and Ge slower than Si in H₂O₂.", {"for": ["OH⁻", "H₃O⁺ (hydrolysis)", "water, helped by HF", "water, helped by F⁻", "water, helped by H₃PO₄", "water, helped by NH₃", "water, helped by ethylenediamine", "OH⁻ with N(CH₃)₄⁺"], "about": "Water's own path also runs in such a bath, so a barrier above water's doesn't mean that this etchant slows the step."}, {"for": ["H₃O⁺ (hydrolysis)"], "about": "H₃O⁺ has to stay beside the bond, and one of its own few waters attacks, so its barrier is probably higher than in a bath. "}, {"for": ["two HF", "HF with H₃O⁺", "F⁻ with NH₄⁺", "HF₂⁻ with NH₄⁺", "HF with HCl", "HF with acetic acid", "HCl", "OH⁻ with N(CH₃)₄⁺", "peracetic acid with HF, as an oxidant", "H₂SO₅, as an oxidant"], "about": "The etchant's parts start together, and the cost of bringing them together from a dilute bath is left out."}, {"for": ["peracetic acid, as an oxidant", "peracetic acid with HF, as an oxidant", "H₂SO₅, as an oxidant"], "about": "In our oxidations by peroxides, ωB97M-V is on average 14 kJ/mol (about 12% of the barrier) above CCSD(T) at 100 highest saddles whose O–O is over 1.7 Å, by up to 49, but on average level with it at 292 shorter ones. So a barrier with a long O–O is probably too high, and its choice between two mechanisms with unlike O–O lengths is unreliable."}, {"for": ["peracetic acid, as an oxidant", "peracetic acid with HF, as an oxidant", "H₂SO₅, as an oxidant", "HOCl, as an oxidant", "ClO⁻, as an oxidant", "Cl₂, as an oxidant", "Br₂, as an oxidant"], "about": "The products' complex is the lowest oxidised form that was found, which may lie further steps beyond the last saddle."}, {"for": ["HOCl, as an oxidant", "ClO⁻, as an oxidant"], "about": "The search sought only the transfer of the oxidant's O, and not of its Cl, which may be much faster."}], "members": [{"member": "water", "ωB97M-V": 135.7, "PBE0-D3(BJ)": 129.7, "r²SCAN-D4": 122.1, "LC-ωPBE-D3(BJ)": 149.9, "ωB97M-V in C-PCM": 140.0}, {"member": "OH⁻", "ωB97M-V": 74.5, "PBE0-D3(BJ)": 72.3, "r²SCAN-D4": 56.6, "LC-ωPBE-D3(BJ)": 87.2, "ωB97M-V in C-PCM": 60.4}, {"member": "H₃O⁺ (hydrolysis)", "ωB97M-V": 174.8, "PBE0-D3(BJ)": 170.7, "r²SCAN-D4": 166.2, "LC-ωPBE-D3(BJ)": 193.1, "ωB97M-V in C-PCM": 186.9}, {"member": "HF", "ωB97M-V": 130.4, "PBE0-D3(BJ)": 127.1, "r²SCAN-D4": 120.7, "LC-ωPBE-D3(BJ)": 145.7, "ωB97M-V in C-PCM": 132.9}, {"member": "F⁻", "ωB97M-V": 117.9, "PBE0-D3(BJ)": 114.9, "r²SCAN-D4": 101.5, "LC-ωPBE-D3(BJ)": 131.3, "ωB97M-V in C-PCM": 99.1}, {"member": "HF₂⁻", "ωB97M-V": 120.8, "PBE0-D3(BJ)": 118.8, "r²SCAN-D4": 108.7, "LC-ωPBE-D3(BJ)": 142.9, "ωB97M-V in C-PCM": 112.6}, {"member": "two HF", "ωB97M-V": 144.4, "PBE0-D3(BJ)": 144.9, "r²SCAN-D4": 135.0, "LC-ωPBE-D3(BJ)": 163.7, "ωB97M-V in C-PCM": 152.2}, {"member": "H₂F₃⁻", "ωB97M-V": 118.8, "PBE0-D3(BJ)": 118.0, "r²SCAN-D4": 108.3, "LC-ωPBE-D3(BJ)": 138.8, "ωB97M-V in C-PCM": 117.7}, {"member": "HF with H₃O⁺", "ωB97M-V": 140.1, "PBE0-D3(BJ)": 142.6, "r²SCAN-D4": 138.9, "LC-ωPBE-D3(BJ)": 163.6, "ωB97M-V in C-PCM": 162.1}, {"member": "F⁻ with NH₄⁺", "ωB97M-V": 129.2, "PBE0-D3(BJ)": 120.5, "r²SCAN-D4": 114.7, "LC-ωPBE-D3(BJ)": 140.1, "ωB97M-V in C-PCM": 117.9}, {"member": "HF₂⁻ with NH₄⁺", "ωB97M-V": 125.0, "PBE0-D3(BJ)": 124.8, "r²SCAN-D4": 115.5, "LC-ωPBE-D3(BJ)": 144.9, "ωB97M-V in C-PCM": 127.8}, {"member": "HF with HCl", "ωB97M-V": 136.3, "PBE0-D3(BJ)": 138.4, "r²SCAN-D4": 134.2, "LC-ωPBE-D3(BJ)": 157.9, "ωB97M-V in C-PCM": 146.7}, {"member": "HF with acetic acid", "ωB97M-V": 126.9, "PBE0-D3(BJ)": 128.6, "r²SCAN-D4": 123.2, "LC-ωPBE-D3(BJ)": 143.1, "ωB97M-V in C-PCM": 144.8}, {"member": "water, helped by HF", "ωB97M-V": 147.5, "PBE0-D3(BJ)": 139.3, "r²SCAN-D4": 129.9, "LC-ωPBE-D3(BJ)": 160.6, "ωB97M-V in C-PCM": 166.5}, {"member": "water, helped by F⁻", "ωB97M-V": 132.0, "PBE0-D3(BJ)": 128.6, "r²SCAN-D4": 123.5, "LC-ωPBE-D3(BJ)": 150.6, "ωB97M-V in C-PCM": 119.6}, {"member": "H₃PO₄", "ωB97M-V": 143.1, "PBE0-D3(BJ)": 133.8, "r²SCAN-D4": 129.5, "LC-ωPBE-D3(BJ)": 156.0, "ωB97M-V in C-PCM": 143.9}, {"member": "water, helped by H₃PO₄", "ωB97M-V": 142.9, "PBE0-D3(BJ)": 131.7, "r²SCAN-D4": 124.6, "LC-ωPBE-D3(BJ)": 151.1, "ωB97M-V in C-PCM": 152.0}, {"member": "HCl", "ωB97M-V": 124.0, "PBE0-D3(BJ)": 122.7, "r²SCAN-D4": 123.7, "LC-ωPBE-D3(BJ)": 141.3, "ωB97M-V in C-PCM": 126.6}, {"member": "NH₃", "ωB97M-V": 131.7, "PBE0-D3(BJ)": 122.7, "r²SCAN-D4": 117.5, "LC-ωPBE-D3(BJ)": 135.7, "ωB97M-V in C-PCM": 135.1}, {"member": "water, helped by NH₃", "ωB97M-V": 105.8, "PBE0-D3(BJ)": 96.8, "r²SCAN-D4": 85.0, "LC-ωPBE-D3(BJ)": 109.4, "ωB97M-V in C-PCM": 98.3}, {"member": "water, helped by ethylenediamine", "ωB97M-V": 92.8, "PBE0-D3(BJ)": 83.2, "r²SCAN-D4": 74.1, "LC-ωPBE-D3(BJ)": 95.0, "ωB97M-V in C-PCM": 83.2}, {"member": "OH⁻ with N(CH₃)₄⁺", "ωB97M-V": 63.0, "PBE0-D3(BJ)": 60.9, "r²SCAN-D4": 51.6, "LC-ωPBE-D3(BJ)": 71.6, "ωB97M-V in C-PCM": 44.8}, {"member": "NH₂O⁻", "ωB97M-V": 78.0, "PBE0-D3(BJ)": 75.5, "r²SCAN-D4": 62.6, "LC-ωPBE-D3(BJ)": 87.7, "ωB97M-V in C-PCM": 61.8}, {"member": "peracetic acid, as an oxidant", "ωB97M-V": 102.5, "PBE0-D3(BJ)": 83.9, "r²SCAN-D4": 64.7, "LC-ωPBE-D3(BJ)": 126.4, "ωB97M-V in C-PCM": 110.1}, {"member": "peracetic acid with HF, as an oxidant", "ωB97M-V": 95.2, "PBE0-D3(BJ)": 74.0, "r²SCAN-D4": 54.6, "LC-ωPBE-D3(BJ)": 117.5, "ωB97M-V in C-PCM": 93.8}, {"member": "H₂SO₅, as an oxidant", "ωB97M-V": 102.2, "PBE0-D3(BJ)": 83.3, "r²SCAN-D4": 57.2, "LC-ωPBE-D3(BJ)": 123.9, "ωB97M-V in C-PCM": 108.2}, {"member": "HOCl, as an oxidant", "ωB97M-V": 103.8, "PBE0-D3(BJ)": 82.1, "r²SCAN-D4": 55.3, "LC-ωPBE-D3(BJ)": 131.1, "ωB97M-V in C-PCM": 106.2}, {"member": "ClO⁻, as an oxidant", "ωB97M-V": 85.4, "PBE0-D3(BJ)": 71.4, "r²SCAN-D4": 40.5, "LC-ωPBE-D3(BJ)": 113.5, "ωB97M-V in C-PCM": 71.7}, {"member": "Cl₂, as an oxidant", "ωB97M-V": 86.0, "PBE0-D3(BJ)": 59.2, "r²SCAN-D4": 46.1, "LC-ωPBE-D3(BJ)": 100.7, "ωB97M-V in C-PCM": 94.7}, {"member": "Br₂, as an oxidant", "ωB97M-V": 84.1, "PBE0-D3(BJ)": 54.3, "r²SCAN-D4": 42.5, "LC-ωPBE-D3(BJ)": 95.2, "ωB97M-V in C-PCM": 82.9}], "agreement": {"margin": 4.0, "all methods": {"on_each_member's_sign": {"agree": 30, "disagree": 0}, "on_each_pair's_order": {"agree": 326, "disagree": 50, "too_close_to_tell": 59}}, "PBE0-D3(BJ) against ωB97M-V": {"on_each_member's_sign": {"agree": 30, "disagree": 0}, "on_each_pair's_order": {"agree": 364, "disagree": 10, "too_close_to_tell": 61}, "mean_difference": -8.0, "mean_absolute_difference_as_percent_of_the_mean_size": 7.3, "mean_absolute_difference_in_changes_between_members_as_percent_of_their_mean_size": 32.4}, "r²SCAN-D4 against ωB97M-V": {"on_each_member's_sign": {"agree": 30, "disagree": 0}, "on_each_pair's_order": {"agree": 353, "disagree": 22, "too_close_to_tell": 60}, "mean_difference": -18.9, "mean_absolute_difference_as_percent_of_the_mean_size": 16.2, "mean_absolute_difference_in_changes_between_members_as_percent_of_their_mean_size": 52.1}, "LC-ωPBE-D3(BJ) against ωB97M-V": {"on_each_member's_sign": {"agree": 30, "disagree": 0}, "on_each_pair's_order": {"agree": 371, "disagree": 10, "too_close_to_tell": 54}, "mean_difference": 15.8, "mean_absolute_difference_as_percent_of_the_mean_size": 13.6, "mean_absolute_difference_in_changes_between_members_as_percent_of_their_mean_size": 26.2}, "ωB97M-V in C-PCM against ωB97M-V": {"on_each_member's_sign": {"agree": 30, "disagree": 0}, "on_each_pair's_order": {"agree": 376, "disagree": 12, "too_close_to_tell": 47}, "mean_difference": 0.19, "mean_absolute_difference_as_percent_of_the_mean_size": 7.8, "mean_absolute_difference_in_changes_between_members_as_percent_of_their_mean_size": 43.3}}}, {"quantity": "the free energy of the whole reaction with the neutral reagent, between separate molecules with no explicit water at 25 °C, in kJ/mol", "methods_and_checks": ["Each cluster is a free molecule, whose name gives the bond that breaks after a dash, or as atoms 1 and 2 of its SMILES, and one step's rate isn't a film's etch rate. The functionals' values are def2-TZVPD single points by PySCF 2.15.1, in SMD water unless another continuum is named, on B3LYP-D4's structures, which a learned potential proposed, and with B3LYP-D4's vibrations. Any CCSD(T) is Psi4 1.11's DLPNO, with MP2's correction to the basis limit and ωB97M-V's solvation. The separate reactants are the cluster alone, and the etchant with its waters, each at 1 mol/L but for water, which is pure.", "Against eight measured equilibria, ωB97M-V's net reactions are 28 kJ/mol (109%) too favourable for the four in which HF replaces a borate's OH, and 6 (47%) off on average for the rest.", {"for": ["HF"], "about": "Against the NBS tables (Wagman et al., J. Phys. Chem. Ref. Data 11, Suppl. 2, 1982), ωB97M-V in SMD hydrates a lone HF 14 kJ/mol (43%) too weakly, and a water 4 kJ/mol (16%) too strongly, which by itself makes the side with HF too high."}], "members": [{"member": "water", "ωB97M-V": -26.6, "PBE0-D3(BJ)": -15.2, "r²SCAN-D4": -27.3, "LC-ωPBE-D3(BJ)": -22.6, "CCSD(T)": -22.3, "ωB97M-V in C-PCM": -28.3}, {"member": "HF", "ωB97M-V": -57.6, "PBE0-D3(BJ)": -43.6, "r²SCAN-D4": -58.6, "LC-ωPBE-D3(BJ)": -52.6, "CCSD(T)": -48.6, "ωB97M-V in C-PCM": -55.9}, {"member": "H₃PO₄", "ωB97M-V": -34.8, "PBE0-D3(BJ)": -23.5, "r²SCAN-D4": -32.6, "LC-ωPBE-D3(BJ)": -31.3, "CCSD(T)": -29.9, "ωB97M-V in C-PCM": -33.0}, {"member": "HCl", "ωB97M-V": -62.5, "PBE0-D3(BJ)": -56.0, "r²SCAN-D4": -63.3, "LC-ωPBE-D3(BJ)": -55.9, "CCSD(T)": -57.6, "ωB97M-V in C-PCM": -59.6}, {"member": "NH₃", "ωB97M-V": 4.7, "PBE0-D3(BJ)": 14.1, "r²SCAN-D4": 7.5, "LC-ωPBE-D3(BJ)": 5.5, "CCSD(T)": 7.6, "ωB97M-V in C-PCM": 4.6}, {"member": "peracetic acid, as an oxidant", "ωB97M-V": -381.5, "PBE0-D3(BJ)": -363.2, "r²SCAN-D4": -367.1, "LC-ωPBE-D3(BJ)": -381.4, "CCSD(T)": -386.4, "ωB97M-V in C-PCM": -375.4}, {"member": "H₂SO₅, as an oxidant", "ωB97M-V": -400.3, "PBE0-D3(BJ)": -384.2, "r²SCAN-D4": -387.8, "LC-ωPBE-D3(BJ)": -402.7, "CCSD(T)": -405.6, "ωB97M-V in C-PCM": -395.3}, {"member": "HOCl, as an oxidant", "ωB97M-V": -293.3, "PBE0-D3(BJ)": -278.7, "r²SCAN-D4": -291.6, "LC-ωPBE-D3(BJ)": -296.2, "CCSD(T)": -295.2, "ωB97M-V in C-PCM": -292.0}, {"member": "Cl₂, as an oxidant", "ωB97M-V": -321.3, "PBE0-D3(BJ)": -313.7, "r²SCAN-D4": -322.3, "LC-ωPBE-D3(BJ)": -320.5, "CCSD(T)": -315.8, "ωB97M-V in C-PCM": -313.2}, {"member": "Br₂, as an oxidant", "ωB97M-V": -253.8, "PBE0-D3(BJ)": -248.1, "r²SCAN-D4": -254.6, "LC-ωPBE-D3(BJ)": -252.6, "CCSD(T)": -246.2, "ωB97M-V in C-PCM": -246.0}], "agreement": {"margin": 4.0, "all methods": {"on_each_member's_sign": {"agree": 10, "disagree": 0}, "on_each_pair's_order": {"agree": 44, "disagree": 0, "too_close_to_tell": 1}}, "PBE0-D3(BJ) against ωB97M-V": {"on_each_member's_sign": {"agree": 10, "disagree": 0}, "on_each_pair's_order": {"agree": 45, "disagree": 0}, "mean_difference": 11.5, "mean_absolute_difference_as_percent_of_the_mean_size": 6.3, "mean_absolute_difference_in_changes_between_members_as_percent_of_their_mean_size": 2.7}, "r²SCAN-D4 against ωB97M-V": {"on_each_member's_sign": {"agree": 10, "disagree": 0}, "on_each_pair's_order": {"agree": 45, "disagree": 0}, "mean_difference": 2.93, "mean_absolute_difference_as_percent_of_the_mean_size": 2.1, "mean_absolute_difference_in_changes_between_members_as_percent_of_their_mean_size": 3.1}, "LC-ωPBE-D3(BJ) against ωB97M-V": {"on_each_member's_sign": {"agree": 10, "disagree": 0}, "on_each_pair's_order": {"agree": 44, "disagree": 0, "too_close_to_tell": 1}, "mean_difference": 1.67, "mean_absolute_difference_as_percent_of_the_mean_size": 1.5, "mean_absolute_difference_in_changes_between_members_as_percent_of_their_mean_size": 2.0}, "CCSD(T) against ωB97M-V": {"on_each_member's_sign": {"agree": 10, "disagree": 0}, "on_each_pair's_order": {"agree": 45, "disagree": 0}, "mean_difference": 2.7, "mean_absolute_difference_as_percent_of_the_mean_size": 2.8, "mean_absolute_difference_in_changes_between_members_as_percent_of_their_mean_size": 3.1}, "ωB97M-V in C-PCM against ωB97M-V": {"on_each_member's_sign": {"agree": 10, "disagree": 0}, "on_each_pair's_order": {"agree": 44, "disagree": 0, "too_close_to_tell": 1}, "mean_difference": 3.29, "mean_absolute_difference_as_percent_of_the_mean_size": 2.0, "mean_absolute_difference_in_changes_between_members_as_percent_of_their_mean_size": 2.1}}}]}